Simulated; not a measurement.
{"formula": "CrGeAsO", "space_group": "Pmc2_1", "property": "plasma frequency and Fermi velocity", "method": {"name": "r²SCAN", "program": "The DFT code and BoltzTraP2 26.3.1", "known_error": "In our tests on 28 metals, its plasma frequencies missed the measured ones by 13% in the median and were mostly too high, most of all in the magnets Fe and FeSn, at 1.7 and 2.6 times the measured."}, "notes": ["BoltzTraP2 interpolated the bands from 905 irreducible k-points. The sums over the Fermi surface are at 300 K, without spin–orbit coupling. The plasma frequency is Drude's, unscreened. All electrons are taken to have one mean free path λ, which isn't calculated. Correlations that make electrons heavier are left out.", "These are the figures of the magnetic order that is given, and can change much with that order.", "The remaining notes are on the crystal's structure and ground state.", "r²SCAN can give a metal moments that are too large, or that the real one lacks, and can choose the wrong order."], "caution": "Some of these results are doubtful; see the notes after them.", "structure": {"cell": {"a": 5, "b": 5.233, "c": 5.09}, "sites": [["Cr", "2a", 0, 0.2872, 0], ["Ge", "2b", 0.5, 0.3013, 0.4148], ["As", "2a", 0, 0.2092, 0.5017], ["O", "2b", 0.5, 0.3627, 0.0495]], "relaxed_in": "r²SCAN", "starting_structure": "a calculated one from the Open Quantum Materials Database"}, "values": {"plasma_frequency_eV": 4.67, "rms_fermi_velocity_1e5_m_per_s": 6.53, "resistivity_times_mean_free_path_1e-16_ohm_m2": 17.3, "lowest_plasma_frequency_eV": 0.98, "highest_plasma_frequency_eV": 7.86, "resistivity_times_mean_free_path_along_best_axis_1e-16_ohm_m2": 6.57, "resistivity_times_mean_free_path_along_worst_axis_1e-16_ohm_m2": 188}, "ground_state": {"method": "r²SCAN", "program": "dft", "energy_above_hull_meV_per_atom": 536, "magnetic_order": "antiferromagnetic"}, "notes_on_the_results": {"notes": ["The plasma frequency is 7.86 eV along a, 1.67 along c and 0.98 along b, with a root mean square of 4.67. On their own k-mesh, these sums have 0.33 states per eV and atom at the Fermi level.", "The resistivity times λ is 6.57 × 10⁻¹⁶ Ω m² along a, 64.0 along c and 188 along b, with a harmonic mean of 17.3.", "Its free electrons move almost only along one direction. Such a metal often opens a gap by a Peierls distortion, which needs a larger cell or less symmetry than the relaxation allows.", "The remaining notes are on the crystal's structure and ground state.", "The crystal's relaxation moved far from the starting structure.", "Another structure of this formula, one from OQMD in space group P4/nmm, lies 90 meV per atom below the crystal."]}, "run_times": {"this_property": ["r²SCAN single point with band energies, 8 runs (16 atoms, 360 k-points, spin-polarised): from 50 s (bands at 64 k-points) to 3.0 min (bands at 453 k-points) on 16 vCPUs (AMD EPYC), summing to 14 min.", "BoltzTraP2, band interpolation and Boltzmann transport, 4 runs (16 atoms, 16 bands): from 8 s (343 irreducible k-points) to 11 s (905 irreducible k-points) on 4 vCPUs (AMD EPYC), summing to 40 s.", "Together these used 3.8 vCPU-hours."]}}